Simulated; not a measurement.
{"formula": "SrAg2In6", "space_group": "P4/mmm", "property": "electric field gradients and quadrupole couplings", "method": {"name": "r²SCAN", "program": "dft", "known_error": "In our tests on 74 crystals, 83 quadrupole couplings of various elements lay typically 10% from the measured ones, and within 25% four times in five, though small ones can be far off."}, "notes": ["The gradients are for atoms at rest. Vzz is the tensor's principal value of largest size. A coupling is the size of eQVzz/h, for the isotope's tabulated quadrupole moment Q (Stone, IAEA, INDC(NDS)-0833, 2021). A site's number counts its element's sites in the structure's order.", "Spin–orbit coupling is left out, which can move the gradients at and beside In. In our tests it moved some heavy elements' by next to nothing, and Bi's in Bi₂Se₃ by over half."], "caution": "Some of these results are doubtful; see the notes after them.", "values": {"sites": {"Sr": {"Vzz_1e21_V_per_m2": 3.36, "asymmetry": 0.0, "isotope": "87Sr", "quadrupole_coupling_size_MHz": 24.8, "highest_NQR_line_MHz": 4.13}, "Ag": {"Vzz_1e21_V_per_m2": -7.86, "asymmetry": 0.0}, "In1": {"Vzz_1e21_V_per_m2": -1.18, "asymmetry": 0.0, "Vzz_axis": "along c", "isotope": "115In", "quadrupole_coupling_size_MHz": 22.0, "highest_NQR_line_MHz": 3.67}, "In2": {"Vzz_1e21_V_per_m2": 2.03, "asymmetry": 0.0, "Vzz_axis": "along c", "isotope": "115In", "quadrupole_coupling_size_MHz": 37.8, "highest_NQR_line_MHz": 6.31}, "In3": {"Vzz_1e21_V_per_m2": -4.03, "asymmetry": 0.49, "Vzz_axis": "at right angles to c", "isotope": "115In", "quadrupole_coupling_size_MHz": 75.2, "highest_NQR_line_MHz": 12.3}}}, "structure": {"cell": {"a": 4.53, "c": 11.256}, "sites": [["Sr", "1a", 0, 0, 0], ["Ag", "2h", 0.5, 0.5, 0.1197], ["In", "1b", 0, 0, 0.5], ["In", "1d", 0.5, 0.5, 0.5], ["In", "4i", 0, 0.5, 0.2778]], "relaxed_in": "r²SCAN", "starting_structure": "a calculated one from the Alexandria database"}, "ground_state": {"method": "r²SCAN", "program": "dft", "energy_above_hull_meV_per_atom": 96, "magnetic_order": "none"}, "notes_on_the_results": {"notes": ["At In1, a coarser mesh of k-points changes the gradient by 6%.", "By Löwdin's projections, In1's p orbital along the axis of Vzz holds 0.59 electrons, and the two across it 0.59 each on average; In2's p orbital along the axis of Vzz holds 0.53 electrons, and the two across it 0.58 each on average; In3's p orbital along the axis of Vzz holds 0.68 electrons, and the two across it 0.65 each on average. These counts move charge from anions to cations, so they compare only between sites with like neighbours, and to about 0.03 electron. In our tests an imbalance of under 0.2 electron followed the gradient poorly.", "At Sr and Ag, a coarser mesh of k-points may change the gradient by up to a quarter, or by 0.04 × 10²¹ V/m² where it is small."]}, "run_times": {"this_property": ["r²SCAN single point with electric field gradients (9 atoms, 1,620 k-points): 16 s on 16 vCPUs (AMD EPYC).", "r²SCAN single point with electric field gradients (9 atoms, 784 k-points): 23 s on 4 vCPUs (AMD EPYC).", "r²SCAN single point (9 atoms, 384 k-points): 25 s on 4 vCPUs (AMD EPYC).", "Together these used 7.5 vCPU-minutes."]}}